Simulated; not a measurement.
{"formula": "Mg2MnSc2S6", "space_group": "C2/m", "property": "infrared spectrum", "method": {"name": "r²SCAN, from the harmonic vibrations at Γ and the Born charges, with those charges from Berry phases, and with the electronic permittivity in HSE06", "program": "dft", "known_error": "In our tests of r²SCAN on 200 measured infrared and Raman lines of 41 crystals, half of the frequencies were within 1.6% and nine in ten within 7%, soft ones worst, but no intensity was compared with a measurement; none of those tests was on a magnet."}, "notes": ["By symmetry, the optical modes are 7Ag + 8Bg, seen in Raman spectra alone; and 6Au + 9Bu, seen in infrared spectra alone.", "Only a few kinds of bond are examined in naming a mode's motion, so it may also stretch others.", "The magnetic order has less symmetry than the atoms, and the modes are averaged over its domains, so any splitting that it causes is left out.", "The lines are at their harmonic, transverse frequencies. Stability away from Γ wasn't calculated. Intensities are areas, averaged over directions and for a mole of the formula as it's written. A relative one has the largest as 100, and is null where symmetry forbids the line. Brackets give the direction of the field that is absorbed. Only the main shares of the kinetic energy are given.", "The remaining notes are on the crystal's structure and ground state.", "r²SCAN can choose the wrong magnetic order, or give one to a crystal that really has none."], "caution": "Some of these results are doubtful; see the notes after them.", "values": {"infrared_active_lines": 15, "strongest_line_cm-1": 233, "its_intensity_km_per_mol": 1639, "total_intensity_km_per_mol": 7272, "highest_polar_longitudinal_frequency_cm-1": 404, "lines": [{"frequency_cm-1": 93, "symmetry": "Bu (⊥ b)", "relative_intensity": 4, "raman_active": false, "kinetic_energy": "Mn 79%", "motion": "stretches Mn–S"}, {"frequency_cm-1": 116, "symmetry": "Au (∥ b)", "relative_intensity": 20, "raman_active": false, "kinetic_energy": "Mn 82%", "motion": "stretches Mn–S"}, {"frequency_cm-1": 135, "symmetry": "Bg", "relative_intensity": null, "raman_active": true, "kinetic_energy": "Sc 76%, S 23%"}, {"frequency_cm-1": 135, "symmetry": "Bu (⊥ b)", "relative_intensity": 2, "raman_active": false, "kinetic_energy": "Mn 48%, S 29%"}, {"frequency_cm-1": 159, "symmetry": "Au (∥ b)", "relative_intensity": 5, "raman_active": false, "kinetic_energy": "Mg 45%, Sc 34%, S 19%"}, {"frequency_cm-1": 159, "symmetry": "Ag", "relative_intensity": null, "raman_active": true, "kinetic_energy": "S 39%, Sc 31%, Mg 29%"}, {"frequency_cm-1": 161, "symmetry": "Bg", "relative_intensity": null, "raman_active": true, "kinetic_energy": "Sc 38%, Mg 35%, S 27%"}, {"frequency_cm-1": 180, "symmetry": "Bg", "relative_intensity": null, "raman_active": true, "kinetic_energy": "Mg 48%, S 43%"}, {"frequency_cm-1": 195, "symmetry": "Ag", "relative_intensity": null, "raman_active": true, "kinetic_energy": "S 83%"}, {"frequency_cm-1": 196, "symmetry": "Bu (⊥ b)", "relative_intensity": 19, "raman_active": false, "kinetic_energy": "Sc 46%, S 31%, Mg 22%"}, {"frequency_cm-1": 210, "symmetry": "Bg", "relative_intensity": null, "raman_active": true, "kinetic_energy": "S 63%, Mg 34%"}, {"frequency_cm-1": 217, "symmetry": "Bu (⊥ b)", "relative_intensity": 30, "raman_active": false, "kinetic_energy": "S 68%, Mg 28%"}, {"frequency_cm-1": 223, "symmetry": "Ag", "relative_intensity": null, "raman_active": true, "kinetic_energy": "S 58%, Mg 34%"}, {"frequency_cm-1": 228, "symmetry": "Bu (⊥ b)", "relative_intensity": 13, "raman_active": false, "kinetic_energy": "S 74%, Mg 22%"}, {"frequency_cm-1": 230, "symmetry": "Bg", "relative_intensity": null, "raman_active": true, "kinetic_energy": "S 49%, Mg 39%"}, {"frequency_cm-1": 233, "symmetry": "Bu (⊥ b)", "relative_intensity": 100, "raman_active": false, "kinetic_energy": "S 55%, Mg 24%", "motion": "stretches Sc–S"}, {"frequency_cm-1": 233, "symmetry": "Au (∥ b)", "relative_intensity": 43, "raman_active": false, "kinetic_energy": "S 66%, Mg 33%"}, {"frequency_cm-1": 236, "symmetry": "Ag", "relative_intensity": null, "raman_active": true, "kinetic_energy": "S 99%"}, {"frequency_cm-1": 241, "symmetry": "Bu (⊥ b)", "relative_intensity": 85, "raman_active": false, "kinetic_energy": "S 49%, Mg 34%, Mn 16%"}, {"frequency_cm-1": 260, "symmetry": "Bg", "relative_intensity": null, "raman_active": true, "kinetic_energy": "S 73%"}, {"frequency_cm-1": 261, "symmetry": "Au (∥ b)", "relative_intensity": 77, "raman_active": false, "kinetic_energy": "S 56%, Sc 34%", "motion": "stretches Sc–S"}, {"frequency_cm-1": 274, "symmetry": "Bu (⊥ b)", "relative_intensity": 36, "raman_active": false, "kinetic_energy": "S 69%", "motion": "stretches Sc–S and Mn–S"}, {"frequency_cm-1": 277, "symmetry": "Ag", "relative_intensity": null, "raman_active": true, "kinetic_energy": "S 85%"}, {"frequency_cm-1": 287, "symmetry": "Bg", "relative_intensity": null, "raman_active": true, "kinetic_energy": "S 44%, Sc 30%, Mg 26%", "motion": "stretches Sc–S"}, {"frequency_cm-1": 291, "symmetry": "Au (∥ b)", "relative_intensity": 6, "raman_active": false, "kinetic_energy": "S 98%"}, {"frequency_cm-1": 303, "symmetry": "Ag", "relative_intensity": null, "raman_active": true, "kinetic_energy": "Sc 52%, S 36%", "motion": "stretches Sc–S"}, {"frequency_cm-1": 304, "symmetry": "Au (∥ b)", "relative_intensity": 0, "raman_active": false, "kinetic_energy": "S 97%", "motion": "stretches Sc–S"}, {"frequency_cm-1": 309, "symmetry": "Bg", "relative_intensity": null, "raman_active": true, "kinetic_energy": "S 78%, Sc 17%", "motion": "stretches Sc–S"}, {"frequency_cm-1": 319, "symmetry": "Ag", "relative_intensity": null, "raman_active": true, "kinetic_energy": "S 99%", "motion": "stretches Sc–S"}, {"frequency_cm-1": 337, "symmetry": "Bu (⊥ b)", "relative_intensity": 5, "raman_active": false, "kinetic_energy": "Sc 51%, Mg 25%, S 19%", "motion": "stretches Sc–S"}]}, "structure": {"cell": {"a": 6.343, "b": 11.169, "c": 6.373, "beta": 108.97}, "sites": [["Mg", "4g", 0, 0.1665, 0], ["Mn", "2c", 0, 0, 0.5], ["Sc", "4h", 0, 0.3358, 0.5], ["S", "4i", 0.2423, 0, 0.2586], ["S", "8j", 0.2454, 0.1741, 0.7448]], "relaxed_in": "r²SCAN", "starting_structure": "a calculated one from the Alexandria database"}, "ground_state": {"method": "r²SCAN", "program": "dft", "energy_above_hull_meV_per_atom": 30, "magnetic_order": "antiferromagnetic"}, "notes_on_the_results": {"notes": ["Those differ slightly, which adds to the error of any difference between the runs, and can by itself fail a check.", "The field's k-mesh was a little too coarse. So HSE06's response is corrected by half of the change that PBEsol+U shows from that mesh to a converged one, since HSE06's electronic permittivity changed by about that share in our tests. Uncorrected, the mean electronic permittivity is 5.81. In our tests HSE06's electronic permittivity was 5% below the measured one in MnO, and 7 to 25% below PBEsol+U's in four oxides.", "The second strongest line, at 241 cm⁻¹, is 85% as strong as the strongest, so a small error could make them change places.", "The Born charges, as means over directions and each element's atoms, are 2.59 for Mg, 2.29 for Mn, 3.67 for Sc and −2.47 for S. A line's dipole needn't follow from the mean Born charges, since their principal values run from 2.16 to 3.27 for Mg, from 1.52 to 2.98 for Mn, from 2.50 to 4.47 for Sc and from −3.13 to −1.62 for S.", "The remaining notes are on the crystal's structure and ground state.", "Without a U, the gap in r²SCAN of a compound with moments on an open d shell can be several times too narrow."]}, "run_times": {"this_property": ["r²SCAN finite-difference Γ-point phonons with their ground state (22 atoms, 75 k-points, spin-polarised): 19 min on 16 vCPUs (Intel Xeon).", "r²SCAN single point with Berry-phase polarisation, 34 runs (22 atoms, 144 k-points, spin-polarised): 37 s to 2.6 min each on 16 vCPUs (Intel Xeon), summing to 57 min.", "HSE06 single point (22 atoms, 24 k-points, spin-polarised): 91 s on 16 vCPUs (Intel Xeon).", "HSE06 DFPT permittivity and Born charges with their ground state (22 atoms, 24 k-points, spin-polarised): 67 min on 32 vCPUs (Intel Xeon).", "PBEsol+U single point (22 atoms, 24 k-points, spin-polarised): 14 s on 4 vCPUs (AMD EPYC).", "PBEsol+U single point (22 atoms, 108 k-points, spin-polarised): 34 s on 16 vCPUs (Intel Xeon).", "PBEsol+U single point with band energies, 2 runs (22 atoms, 108 k-points, spin-polarised): 55 s (bands at 46 k-points) and 91 s (bands at 108 k-points) on 16 vCPUs (Intel Xeon).", "PBEsol+U DFPT permittivity and Born charges with their ground state (22 atoms, 24 k-points, spin-polarised): 3.3 min on 16 vCPUs (Intel Xeon).", "PBEsol+U DFPT permittivity and Born charges with their ground state (22 atoms, 50 k-points, further k-points of its own for the field's response, spin-polarised): 3.9 min on 16 vCPUs (Intel Xeon).", "Together these used 59 vCPU-hours."]}}